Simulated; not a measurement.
{"formula": "LaNiO2", "space_group": "P4/mmm", "property": "relaxed structure and ground state", "method": {"name": "LDA", "program": "dft", "in_general": "The crystal is relaxed with density functional theory in a plane-wave PAW code, using LDA, the local density approximation, with spin. DFT starts from a learned potential's guess (PET-MAD or PET-OMat) where that lies near the starting structure, and from the starting structure too where the guess goes far. A few collinear magnetic orders are tried wherever a moment survives, and the relaxation keeps the starting symmetry unless such an order lowers it. All this is at 0 K, for perfectly ordered crystals, without zero-point energy, spin–orbit coupling, a Hubbard U or long-range dispersion forces.", "caveats": ["The ground state's runs didn't search the filling of the open d or f shell, so a state of lower energy, perhaps with a gap, may have been missed.", "Its PAW files were made for PBE, and in tests two programs' LDA formation energies typically differed by 0.01 eV per atom, and by 0.02 in oxides."]}, "values": {"volume_Å3_per_atom": 12.29, "density_g_per_cm3": 7.75, "formation_energy_eV_per_atom": -2.469, "band_gap_eV": 0.0, "magnetic_order": "antiferromagnetic", "net_spin_moment_μB_per_formula_unit": 0.0, "largest_atomic_spin_moment_μB": 0.36}, "structure": {"cell": {"a": 3.843, "c": 3.329}, "sites": [["La", "1a", 0, 0, 0], ["Ni", "1d", 0.5, 0.5, 0.5], ["O", "2e", 0, 0.5, 0.5]], "relaxed_in": "LDA", "starting_structure": "a calculated one from the Materials Project", "before_relaxation": {"space_group": "P4/mmm", "cell": {"a": 4.002, "c": 3.339}, "sites": [["La", "1a", 0, 0, 0], ["Ni", "1d", 0.5, 0.5, 0.5], ["O", "2e", 0, 0.5, 0.5]]}}, "notes_on_the_results": {"notes": ["Relaxed LaNiO₂: space group P4/mmm, 4 atoms in the primitive cell, 12.29 Å³ per atom, 7.75 g/cm³", "Neighbours: La has 8 O at 2.54 Å and 8 Ni at 3.19 Å [LaO₈ cube]. Ni has 4 O at 1.92 Å and 8 La at 3.19 Å. O has 2 Ni at 1.92 Å (180° apart) and 4 La at 2.54 Å. The shortest La–La distance is 3.33 Å and Ni–Ni 3.33 Å.", "Formation energy: −2.469 eV per atom, from double hcp La (space group P6_3/mmc), ferromagnetic fcc Ni (space group Fm-3m) and O₂ molecules.", "Magnetism: undecided, since the lowest states are too close to rank with confidence. The results here are for one of them, which is antiferromagnetic, with no net moment. Spins are opposed in all of the Ni–Ni pairs at 3.33 Å and in all at 3.84 Å. The spins form alternating (111) layers, 2.1 Å apart. The pairs that O bridges at over 140° are Ni–O–Ni at 3.84 Å (180°), all opposed. The moments within atomic spheres, whose radii are about 0.4 of each atom's shortest bond and so grow with it, are Ni ±0.36 μB.", "This is the lowest state found from eight collinear starts. On the structure relaxed from parallel spins, rougher runs with fewer k-points give the states these energies in meV per Ni, by the share of Ni–Ni pairs that are opposed: this order (all at 3.33 Å and all at 3.84 Å), −14.2; parallel (0.1 μB on Ni), 0; all at 3.33 Å and none at 3.84 Å (0.2 μB on Ni), +2.1. With the full k-points, and relaxed only where that promised a gain, this state lies 3.4 meV per Ni below the state without moments. Relaxing this order promised next to no gain, so its structure is the one to which the parallel start relaxed.", "Band gap (LDA): none, so it is a metal. Its electrons could fill whole bands, but these overlap the next by at least 0.73 eV. The density of states at the Fermi level, averaged over about 0.1 eV, is 0.25 per eV per atom."]}, "run_times": {"this_calculation": ["LDA single point, 12 runs: from 2 s (4 atoms, 360 k-points, light settings) to 11 s (8 atoms, 13×13×13 k-mesh, spin-polarised) on 4 vCPUs, summing to 72 s.", "LDA relaxation, 3 runs (4 atoms, 768 k-points, spin-polarised): from 7 s to 19 s (both of those: 6 steps) on 4 vCPUs, summing to 36 s.", "LDA relaxation, 4 runs (4 atoms, spin-polarised): from 9 s (4,394 k-points, 5 steps) to 23 s (4,032 k-points, 6 steps) on 16 vCPUs, summing to 60 s.", "LDA single point (8 atoms, 10×10×10 k-mesh, spin-polarised): 40 s on 16 vCPUs (Intel Xeon).", "LDA relaxation (8 atoms, 10×10×10 k-mesh, spin-polarised, 5 steps): 76 s on 16 vCPUs (AMD EPYC).", "LDA single point with band energies (8 atoms, 13×13×13 k-mesh, bands at 215 k-points, spin-polarised): 15 s on 16 vCPUs (Intel Xeon).", "Together these used 58 vCPU-minutes."]}}